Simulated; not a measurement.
{"formula": "Na2Cu4S3", "space_group": "C2/m", "property": "Seebeck coefficient against doping and temperature", "of": {"carriers": "electrons"}, "method": {"name": "Boltzmann equation at a constant relaxation time, on HSE06's bands with spin–orbit coupling, as our own script fitted them to its levels and r²SCAN's", "program": "The DFT code and BoltzTraP2 26.3.1", "known_error": "In our tests on five undoped semimetals at 300 K, it had the wrong sign in two, and missed the measured coefficients by 8 to 79 μV/K, while it gave another, Fe₂VAl, a false gap of about 1 eV. In later tests with the DFT code on ScAs and WSi₂, whose bands overlap by over 1 eV, it had the right signs, and missed their small coefficients by up to 7 μV/K. In our tests on 16 doped crystals with gaps under 1 eV in r²SCAN, it missed 66 measured coefficients by 20 μV/K in the median, and nine in ten by under 70. Our checks add no k-points between the lines that a note describes, so a value can occasionally be off by several times what they show, above all where many bands cross near an edge, as in a supercell."}, "notes": ["Each mass is that of one parabolic band with as many electrons and the same conductivity or Seebeck coefficient. Those are of the electrons alone, and count the undoped crystal's own among them.", "The values without an axis are for grains of all orientations side by side. In so low a symmetry the axes are the conductivity's principal ones, which are found anew at each doping and temperature.", "While one sign of carrier conducts, the coefficient depends on how the relaxation time changes with energy, and not on its length. The second set of values has scattering in proportion to the density of states, which in doped crystals missed measurements by more, nearly always falling short, and sometimes had the wrong sign.", "The highest power factor is sought among the dopings of 10¹⁷ to 10²¹ per cm³ that give the coefficient the carriers' own sign, and leave the Fermi level within 0.5 eV of the gap.", "Doping only moves the Fermi level in the static crystal's bands, which is crude at 10²¹ per cm³. Phonon drag and polarons are left out, and whether the crystal can be so doped or so heated isn't calculated.", "The remaining notes are on the crystal's structure and ground state.", "r²SCAN puts Cu's and Ag's filled d levels too high, so such a compound's gap is typically 0.6 to 1.1 eV too narrow, and can close."], "caution": "Some of these results are doubtful; see the notes after them.", "structure": {"cell": {"a": 15.959, "b": 3.798, "c": 10.198, "beta": 107.92}, "sites": [["Na", "4i", 0.1688, 0, 0.3423], ["Na", "4i", 0.3122, 0, 0.1573], ["Cu", "4i", 0.0896, 0, 0.0079], ["Cu", "4i", 0.0863, 0, 0.5869], ["Cu", "4i", 0.475, 0, 0.8676], ["Cu", "4i", 0.4843, 0, 0.6178], ["S", "4i", 0.0282, 0, 0.7722], ["S", "4i", 0.3355, 0, 0.8859], ["S", "4i", 0.3509, 0, 0.4554]], "relaxed_in": "r²SCAN", "starting_structure": "a measured one from the Crystallography Open Database"}, "values": {"net_doping_per_cm3": [1e+18, 1e+19, 1e+20, 1e+21], "seebeck_coefficient_microvolt_per_K": {"300 K": [-386, -200, -72, -31], "600 K": [-494, -301, -139, -56], "900 K": [-291, -368, -196, -76]}, "seebeck_coefficient_with_scattering_by_density_of_states_microvolt_per_K": {"300 K": [-326, -142, -23, -9], "600 K": [-418, -224, -59, -8], "900 K": [-353, -281, -103, -17]}, "seebeck_coefficient_by_axis_microvolt_per_K": {"best conducting": {"300 K": [-392, -206, -80, -33], "600 K": [-507, -314, -151, -57], "900 K": [-511, -385, -208, -75]}, "second": {"300 K": [-380, -192, -52, -37], "600 K": [-470, -275, -142, -70], "900 K": [100, -358, -206, -96]}, "third": {"300 K": [-379, -192, -70, 13], "600 K": [-487, -298, -100, 4], "900 K": [-463, -329, -144, -16]}}, "conductivity_over_relaxation_time_1e18_per_ohm_m_s": {"300 K": [0.062, 0.6, 4.8, 22], "600 K": [0.051, 0.5, 4.2, 22], "900 K": [0.064, 0.4, 3.5, 20]}, "conductivity_over_relaxation_time_by_axis_1e18_per_ohm_m_s": {"best conducting": {"300 K": [0.096, 0.93, 8.2, 47], "600 K": [0.084, 0.83, 7.5, 45], "900 K": [0.094, 0.71, 6.4, 42]}, "second": {"300 K": [0.049, 0.46, 3.2, 16], "600 K": [0.036, 0.34, 2.6, 16], "900 K": [0.067, 0.26, 2.3, 15]}, "third": {"300 K": [0.043, 0.4, 2.9, 4.1], "600 K": [0.033, 0.32, 2.5, 4.4], "900 K": [0.032, 0.24, 1.8, 4.5]}}, "undoped_seebeck_coefficient_microvolt_per_K": {"600 K": 45, "900 K": 81}, "undoped_seebeck_coefficient_with_scattering_by_density_of_states_microvolt_per_K": {"600 K": -338, "900 K": -155}, "undoped_seebeck_coefficient_by_axis_microvolt_per_K": {"best conducting": {"600 K": 566, "900 K": 453}, "second": {"600 K": -559, "900 K": -418}, "third": {"600 K": -563, "900 K": -400}}, "undoped_conductivity_over_relaxation_time_1e18_per_ohm_m_s": {"600 K": 0.0023, "900 K": 0.052}, "undoped_conductivity_over_relaxation_time_by_axis_1e18_per_ohm_m_s": {"best conducting": {"600 K": 0.0037, "900 K": 0.088}, "second": {"600 K": 0.0022, "900 K": 0.05}, "third": {"600 K": 0.00094, "900 K": 0.017}}, "undoped_carriers_of_each_sign_per_cm3": {"600 K": 2.2e+16, "900 K": 5.9e+17}, "fermi_level_above_the_conduction_band_bottom_eV": {"300 K": [-0.05, 0.02, 0.15, 0.39], "600 K": [-0.17, -0.04, 0.12, 0.38], "900 K": [-0.3, -0.13, 0.07, 0.37]}, "conductivity_mass_in_electron_masses": {"300 K": [0.45, 0.47, 0.59, 1.3], "600 K": [0.55, 0.57, 0.67, 1.3], "900 K": [0.7, 0.71, 0.8, 1.4]}, "seebeck_mass_in_electron_masses": {"300 K": [0.43, 0.44, 0.53, 1.0], "600 K": [0.51, 0.51, 0.59, 0.95], "900 K": [0.6, 0.61, 0.67, 0.88]}, "highest_power_factor_over_relaxation_time_1e10_W_per_m_K2_s": {"300 K": 2.7, "600 K": 8.3, "900 K": 15}, "doping_at_that_power_factor_per_cm3": {"300 K": 3e+19, "600 K": 2e+20, "900 K": 3e+20}, "seebeck_coefficient_at_that_power_factor_microvolt_per_K": {"300 K": -128, "600 K": -100, "900 K": -132}, "gap_of_these_bands_eV": 0.78}, "ground_state": {"method": "r²SCAN", "program": "dft", "energy_above_hull_meV_per_atom": 19, "magnetic_order": "none"}, "notes_on_the_results": {"notes": ["The bands are r²SCAN's, corrected by a fit to HSE06's own levels at 36 k-points. Near the edges the fit misses a point that is left out of it by about 4 meV, on average.", "The bands have a gap of 0.78 eV, against a gap of 0.12 eV in r²SCAN with spin–orbit coupling. HSE06 was made self-consistent on a thin k-mesh, which can widen a narrow gap by about 0.05 eV.", "Within 0.3 eV of their bottom, the conduction bands have minima at Γ (one valley).", "The sums count the calculated bands' states within 1.2 eV of the band edges, with BoltzTraP2's limit on the Fermi function's argument (fd._FD_XMAX) set to 60. For the second set, our script finds the mean squared velocity at each energy in bins of 0.005 meV, on up to eight randomly shifted k-meshes.", "BoltzTraP2 interpolated the bands from 549 k-points that symmetry leaves distinct, and misses further points near the edges by about 1 meV. The crystal's lattice planes lie up to 9.7 Å apart, so each k-point near a band edge was put on a line of 12 across the zone, at right angles to those planes. As a check, the sums were repeated with lines of half as many, and with a Fourier series that is smoother from one line to the next, each time with other random shifts. That changes the given tables of Seebeck coefficients and conductivities by 1% or less, with a coefficient's size taken as at least 86 μV/K and at most 500.", "The undoped crystal's own electrons and holes change the coefficient by 10 μV/K or more up to 10¹⁸ per cm³ at 900 K, and the second set's often at heavier doping and lower temperature too. Those values hang on the gap, and on giving electrons and holes the same relaxation time.", "The undoped values hang on the gap, and the coefficient above all on the assumption that electrons and holes have the same relaxation time. At 600 and 900 K the two sets disagree even in its sign, so the bands alone don't settle it. At 600 K they hold only for a perfect crystal, since a real one's defects can outnumber so few carriers. At 300 K so few carriers cross the gap that they aren't given."]}, "run_times": {"this_property": ["r²SCAN+SOC single point with band energies, 9 runs (18 atoms, 60 k-points): from 20 s (bands at 44 k-points) to 67 s (bands at 58 k-points) on 16 vCPUs, summing to 6.7 min.", "Gaussian-process model of a hybrid's correction to the bands, 3 runs: 1 to 2 s each on 4 vCPUs (AMD EPYC), summing to 4 s.", "HSE06+SOC single point with band energies, 5 runs (18 atoms, 15 k-points, bands at 6 k-points, light settings): 38 to 90 s each on 32 vCPUs, summing to 4.7 min.", "r²SCAN+SOC single point with band energies, 4 runs (18 atoms, 60 k-points): from 55 s (bands at 60 k-points) to 86 s (bands at 61 k-points) on 16 vCPUs (Intel Xeon), summing to 4.5 min.", "BoltzTraP2, band interpolation and Boltzmann transport, 3 runs (18 atoms, 9 bands): from 12 s to 14 s (both of those: 549 irreducible k-points) on 4 vCPUs (Intel Xeon), summing to 38 s.", "BoltzTraP2, band interpolation and search for valleys (18 atoms, 9 bands, 314 irreducible k-points): 3 s on 4 vCPUs (Intel Xeon).", "Together these used 5.5 vCPU-hours."]}}